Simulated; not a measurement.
{"formula": "C12H9I2N3Pb", "space_group": "Cc", "property": "effective masses", "method": {"name": "r²SCAN+rVV10 without spin–orbit coupling or phonons, as the bare bands' conductivity masses, averaged over each edge's carriers at 300 K", "program": "The DFT code and BoltzTraP2 26.3.1"}, "notes": ["A carrier's mass is the harmonic mean over directions.", "The distance to the next band is the least at one k-point, among the states within 0.1 eV of the edge.", "A density-of-states mass gives the effective density of states at 300 K, and can lie under the conductivity mass where a band isn't parabolic.", "Spin–orbit coupling on its heavy atoms can change the masses markedly.", "Values are capped at 50 mₑ. A heavier mass is only rough, and the interpolation's noise can make it far too light.", "Coordinates of k are in the reciprocal axes of the conventional cell."], "caution": "Some of these results are doubtful; see the notes after them.", "values": {"electron_mass_mₑ": 3.1, "electron_masses_by_direction_mₑ": {"at 3° from c": 1.2, "at 3° from the normal to the bc plane": 7.7, "along b": "over 50"}, "electron_density_of_states_mass_mₑ": 7.5, "effective_density_of_conduction_states_at_300_K_per_cm3": 5.2e+20, "conduction_bottom_at": "near k = (0.05, 0, 0.41)", "distance_to_the_next_conduction_band_eV": 0.0, "hole_mass_mₑ": 2.8, "hole_masses_by_direction_mₑ": {"along [101]": 1.7, "along b": 3.8, "at 13° from [10−1]": 4.6}, "hole_density_of_states_mass_mₑ": 2.4, "effective_density_of_valence_states_at_300_K_per_cm3": 9.3e+19, "valence_top_at": "zone-boundary point k = (0, 1, 0)", "distance_to_the_next_valence_band_eV": 0.11}, "structure": {"cell": {"a": 9.89, "b": 19.403, "c": 8.159, "beta": 115.74}, "sites": [["Pb", "4a", 0.0049, 0.0427, 0.0054], ["C", "4a", 0.0188, 0.3407, 0.0823], ["C", "4a", 0.0345, 0.7869, 0.5939], ["C", "4a", 0.057, 0.277, 0.1857], ["C", "4a", 0.1179, 0.2752, 0.3765], ["C", "4a", 0.1369, 0.1529, 0.3661], ["C", "4a", 0.1574, 0.2132, 0.4671], ["C", "4a", 0.339, 0.2935, 0.0269], ["C", "4a", 0.365, 0.353, 0.1338], ["C", "4a", 0.3749, 0.2303, 0.1101], ["C", "4a", 0.4371, 0.2258, 0.302], ["C", "4a", 0.4656, 0.289, 0.3989], ["C", "4a", 0.4669, 0.1624, 0.3953], ["N", "4a", 0.0326, 0.4014, 0.1683], ["N", "4a", 0.0765, 0.1529, 0.1861], ["N", "4a", 0.4277, 0.3506, 0.3138], ["H", "4a", 0.0097, 0.4456, 0.0964], ["H", "4a", 0.0824, 0.4064, 0.3048], ["H", "4a", 0.1355, 0.3224, 0.4546], ["H", "4a", 0.171, 0.1033, 0.4335], ["H", "4a", 0.2046, 0.2101, 0.6141], ["H", "4a", 0.2898, 0.2991, 0.8803], ["H", "4a", 0.3328, 0.4034, 0.0711], ["H", "4a", 0.3541, 0.1831, 0.0313], ["H", "4a", 0.4425, 0.115, 0.3171], ["I", "4a", 0.2585, 0.0444, 0.862], ["I", "4a", 0.2531, 0.4469, 0.6624]], "relaxed_in": "r²SCAN+rVV10", "starting_structure": "a measured one from the Crystallography Open Database"}, "ground_state": {"method": "r²SCAN+rVV10", "program": "dft", "energy_above_hull_meV_per_atom": 147, "magnetic_order": "none"}, "notes_on_the_results": {"notes": ["Electrons, whose edge lies at a point near k = (0.05, 0, 0.41): 1.18 mₑ at 3° from c, 7.73 at 3° from the normal to the bc plane and 490 along b, with a harmonic mean of 3.07. Their density-of-states mass, with all bands and valleys, is 7.55 mₑ. At the edge's own wavevector, the next band lies 0.06 eV higher. Among the states within 0.1 eV of the edge, that vertical distance falls to zero.", "The remaining notes are on the crystal's structure and ground state.", "Spin–orbit coupling narrows the gap in r²SCAN+rVV10 little, if at all. In our tests on such compounds of Pb, Bi or Po, that gap was typically 20 to 30% narrower than HSE06's, which may itself be too wide."], "on_the_method": {"known_error": "We have no test on bands as narrow as its electrons', whose masses depend strongly on the functional, and whose real carriers often hop as small polarons, while in our tests the holes' masses of nine semiconductors were 13% off HSE06's."}}, "run_times": {"this_property": ["r²SCAN+rVV10 single point with band energies, 7 runs (54 atoms, 16 k-points): from 11 s (bands at 1 k-point) to 4.2 min (bands at 320 k-points) on 16 vCPUs, summing to 11 min.", "BoltzTraP2, band interpolation and Boltzmann transport (54 atoms, 7 bands, 584 irreducible k-points): 13 s on 4 vCPUs (AMD EPYC).", "Together these used 2.9 vCPU-hours."]}}